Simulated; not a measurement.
{"formula": "CrW3(PO4)6", "space_group": "P1", "property": "surface energy and band edges", "of": {"face": "(1 -1 1)", "terminations": ["half a plane of O, with 2 O at 0.10 Å beneath it as cut", "half a plane of O, with O at 0.18 Å and O at 1.10 Å beneath it as cut"]}, "method": {"name": "r²SCAN+U (U = 1 eV on Cr and 3 eV on W) on a slab", "program": "dft"}, "notes": ["The cut leaves half of one plane on each side, and a face that ends in a whole plane can have very different values.", "The cut breaks 3.3 W–O (1.89 to 1.96 Å), 1.3 Cr–O (1.98 Å) and 0.7 P–O (1.55 Å) bonds per nm², for the two new faces together.", "The slab's two sides differ, so its energy and stress are their means, and any pair of numbers is in the order of the terminations.", "In the slab, the orbitals that have a U started from the crystal's own filling. The free atoms were slightly shaken. The outer ions' other fillings weren't searched, and one may lie lower.", "The slab is bare and stoichiometric. A learned potential (PET-OMat) chose its cut and starting positions, from which r²SCAN+U relaxed it, with its middle held.", "The values leave out spin–orbit coupling.", "The remaining notes are on the crystal's structure and ground state.", "The gap in r²SCAN+U may be too narrow, but a U on Mo or W can also open a gap in a crystal that is really a metal.", "The magnetic orders were compared without spin–orbit coupling, which is strong on W, and can change which is lowest.", "r²SCAN+U can choose the wrong magnetic order, or give one to a crystal that really has none.", "With a U, an order of the d orbitals can distort a crystal far more than it really does."], "caution": "Some of these results are doubtful; see the notes after them.", "structure": {"cell": {"a": 8.52, "b": 8.533, "c": 8.801, "alpha": 118.65, "beta": 90.06, "gamma": 119.77}, "sites": [["Cr", "1a", 0, 0, 0], ["W", "1a", 0.2103, 0.4232, 0.6429], ["W", "1a", 0.5, 0.9943, 0.4913], ["W", "1a", 0.7097, 0.4153, 0.1318], ["P", "1a", 0.1105, 0.4858, 0.3058], ["P", "1a", 0.3132, 0.2016, 0.8145], ["P", "1a", 0.3817, 0.2027, 0.3092], ["P", "1a", 0.6095, 0.9272, 0.8234], ["P", "1a", 0.8245, 0.9279, 0.3133], ["P", "1a", 0.8854, 0.4957, 0.8136], ["O", "1a", 0.0776, 0.5221, 0.7887], ["O", "1a", 0.1158, 0.3121, 0.1468], ["O", "1a", 0.139, 0.4957, 0.482], ["O", "1a", 0.1559, 0.0403, 0.8404], ["O", "1a", 0.2063, 0.0401, 0.148], ["O", "1a", 0.2618, 0.7043, 0.3382], ["O", "1a", 0.2823, 0.3613, 0.8091], ["O", "1a", 0.3454, 0.3297, 0.486], ["O", "1a", 0.3513, 0.0865, 0.6384], ["O", "1a", 0.4457, 0.0781, 0.3436], ["O", "1a", 0.4509, 0.7095, 0.7894], ["O", "1a", 0.5037, 0.3524, 0.9763], ["O", "1a", 0.5515, 0.3752, 0.2939], ["O", "1a", 0.5572, 0.9273, 0.6521], ["O", "1a", 0.5962, 0.0983, 0.9869], ["O", "1a", 0.6295, 0.8829, 0.3362], ["O", "1a", 0.7349, 0.2897, 0.6324], ["O", "1a", 0.7999, 0.9624, 0.845], ["O", "1a", 0.82, 0.7292, 0.2729], ["O", "1a", 0.8491, 0.9675, 0.1635], ["O", "1a", 0.8594, 0.4508, 0.9636], ["O", "1a", 0.8855, 0.6847, 0.8494], ["O", "1a", 0.9148, 0.4582, 0.2689], ["O", "1a", 0.9809, 0.1212, 0.4985]], "relaxed_in": "r²SCAN+U (U = 1 eV on Cr and 3 eV on W)", "starting_structure": "a calculated one from the Materials Project", "slab": {"atoms": 136, "thickness_A": 12.2, "surface_cell": {"a": 8.56, "b": 17.69, "gamma": 89.5}}}, "values": {"mean_surface_energy_J_per_m2": null, "ionisation_energy_eV": null, "electron_affinity_eV": null}, "ground_state": {"method": "r²SCAN+U", "program": "dft", "energy_above_hull_meV_per_atom": 4, "magnetic_order": "ferrimagnetic", "kind_of_order_is_decided_in_this_method": false}, "notes_on_the_results": {"notes": ["Those differ slightly, which adds to the error of any difference between the runs, and can by itself fail a check.", "The slab, or the cell that it's set against, may not have kept the crystal's state of spins and orbitals. So its figures are unreliable, and none is given as a value.", "The remaining notes are on the crystal's structure and ground state.", "The crystal's relaxation began in space group R3 with 34 atoms in the primitive cell, and didn't keep that symmetry.", "The magnetic order is undecided, since the lowest states are too close to rank with confidence."], "on_the_method": {"known_error": "None applies, since it gives no value."}}, "run_times": {"this_property": ["The learned potential PET-OMat, first guess at the structure, which DFT may not use (68 atoms): 19 s on 4 vCPUs (Intel Xeon).", "The learned potential PET-OMat, screening and relaxations of candidate slabs, 9 runs: from 11 s (at most 96 atoms) to 17 min (at most 200 atoms, 6 faces) on 16 vCPUs (AMD EPYC), summing to 52 min.", "r²SCAN+U single point, 17 runs (spin-polarised): from 49 s (68 atoms, 18 k-points) to 39 min (204 atoms, 6 k-points, cell with vacuum) on 16 vCPUs (Intel Xeon), summing to 3.9 h.", "r²SCAN+U single point, 11 runs (spin-polarised): from 4.0 min (68 atoms, 252 k-points) to 1.7 h (204 atoms, 28 k-points, cell with vacuum) on 32 vCPUs, summing to 7.5 h.", "r²SCAN+U relaxation in a fixed cell, 6 runs (spin-polarised): from 4.9 min (68 atoms, 24 k-points, 8 steps) to 15 min (68 atoms, 25 k-points, cell with vacuum, 7 steps) on 16 vCPUs (Intel Xeon), summing to 60 min.", "r²SCAN+U relaxation in a fixed cell, 2 runs (spin-polarised): 23 min (68 atoms, 245 k-points, 10 steps) and 54 min (136 atoms, 25 k-points, cell with vacuum, 17 steps) on 32 vCPUs (Intel Xeon).", "r²SCAN+U single point, out of memory (204 atoms, 28 k-points, spin-polarised, cell with vacuum): 1.8 min on 32 vCPUs (Intel Xeon).", "r²SCAN+U single point (136 atoms, 9 k-points, spin-polarised, cell with vacuum): 59 min on 32 vCPUs (Intel Xeon).", "r²SCAN+U single point with band energies (136 atoms, 49 k-points, bands at 20 k-points, spin-polarised, cell with vacuum): 18 min on 32 vCPUs (Intel Xeon).", "r²SCAN+U single point with band energies (34 atoms, 3×3×3 k-mesh, bands at 1 k-point, spin-polarised): 43 s on 16 vCPUs (Intel Xeon).", "HSE06 single point with band energies, 2 runs (34 atoms, 3×3×3 k-mesh, bands at 2 k-points, spin-polarised): 2.2 to 3.3 min each on 32 vCPUs (Intel Xeon).", "PBEsol+U single point, 2 runs (34 atoms, 8 k-points, spin-polarised): 26 to 28 s each on 4 vCPUs (Intel Xeon 6975P-C).", "PBEsol+U search for the lowest filling of the orbitals (34 atoms, 8 k-points, spin-polarised, light settings): 34 s on 16 vCPUs (AMD EPYC).", "HSE06 single point, unfinished (68 atoms, 9 k-points, spin-polarised, cell with vacuum): 20 h on 16 vCPUs (Intel Xeon).", "Together these used 737 vCPU-hours.", "These runs were for 8 cuts of its faces together."]}}